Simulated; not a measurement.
{"formula": "GaNbF6", "space_group": "P312", "property": "surface energy and band edges", "of": {"face": "(1 1 -2 0)", "termination": "F, with 2 F at 0.77 Å beneath it as cut"}, "method": {"name": "r²SCAN on a slab", "program": "dft"}, "notes": ["The cut isn't flat, but goes round some atoms.", "The cut breaks 7.5 Ga–F (2.60 Å) bonds per nm², for the two new faces together.", "The slab is bare and stoichiometric. A learned potential (PET-OMat) chose its cut and starting positions, from which r²SCAN relaxed it, with its middle held.", "The remaining notes are on the crystal's structure and ground state.", "The gap of a halide in r²SCAN is typically 25 to 35% too narrow, by our tests."], "caution": "Some of these results are doubtful; see the notes after them.", "structure": {"cell": {"a": 5.3, "c": 5.81}, "sites": [["Ga", "1a", 0, 0, 0], ["Nb", "1d", "1/3", "2/3", 0.5], ["F", "6l", 0.0415, 0.3747, 0.3079]], "relaxed_in": "r²SCAN", "starting_structure": "a calculated one from the Alexandria database", "slab": {"atoms": 48, "thickness_A": 15.9, "surface_cell": {"a": 5.81, "b": 9.18, "gamma": 90.0}}}, "values": {"surface_energy_J_per_m2": null, "ionisation_energy_eV": null, "electron_affinity_eV": null}, "ground_state": {"method": "r²SCAN", "program": "dft", "energy_above_hull_meV_per_atom": 75, "magnetic_order": "none"}, "notes_on_the_results": {"notes": ["More than 3.5 Å below the face, neighbouring atoms move 0.6 Å against each other as the slab relaxes, so it may no longer be a piece of this crystal. So its figures are unreliable, and none is given as a value."], "on_the_method": {"known_error": "None applies, since it gives no value."}}, "run_times": {"this_property": ["The learned potential PET-OMat, first guess at the structure, which DFT may not use (8 atoms): 14 s on 4 vCPUs (AMD EPYC).", "The learned potential PET-OMat, screening and relaxations of candidate slabs, 4 runs (at most 128 atoms): from 95 s (1 face) to 7.7 min (13 faces) on 16 vCPUs (AMD EPYC), summing to 14 min.", "r²SCAN relaxation in a fixed cell, 4 runs (cell with vacuum): from 28 s (32 atoms, 6 k-points, 9 steps) to 3.0 min (48 atoms, 6 k-points, 16 steps) on 16 vCPUs (Intel Xeon), summing to 5.4 min.", "r²SCAN single point, 5 runs (cell with vacuum): from 19 s (48 atoms, 9 k-points) to 42 s (40 atoms, 12 k-points) on 16 vCPUs (Intel Xeon), summing to 2.4 min.", "r²SCAN single point, 4 runs: from 13 s (8 atoms, 117 k-points) to 23 s (16 atoms, 60 k-points) on 4 vCPUs (Intel Xeon), summing to 73 s.", "r²SCAN single point with band energies (48 atoms, 12 k-points, bands at 18 k-points, cell with vacuum): 51 s on 16 vCPUs (Intel Xeon).", "r²SCAN single point with band energies (8 atoms, 4×4×4 k-mesh, bands at 1 k-point): 12 s on 4 vCPUs (Intel Xeon).", "HSE06 single point with band energies (8 atoms, 4×4×4 k-mesh, bands at 2 k-points): 23 s on 16 vCPUs (AMD EPYC).", "Together these used 6.2 vCPU-hours.", "These runs were for 4 cuts of its faces together."]}}